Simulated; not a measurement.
{"formula": "HfTaMo", "space_group": "Imma", "property": "electric field gradients and quadrupole couplings", "method": {"name": "r²SCAN", "program": "dft", "known_error": "In our tests on 74 crystals, 83 quadrupole couplings of various elements lay typically 10% from the measured ones, and within 25% four times in five, though small ones can be far off."}, "notes": ["The gradients are for atoms at rest. Vzz is the tensor's principal value of largest size. A coupling is the size of eQVzz/h, for the isotope's tabulated quadrupole moment Q (Stone, IAEA, INDC(NDS)-0833, 2021).", "Spin–orbit coupling is left out, which can move the gradients at and beside Hf and Ta. In our tests it moved some heavy elements' by next to nothing, and Bi's in Bi₂Se₃ by over half."], "caution": "Some of these results are doubtful; see the notes after them.", "structure": {"cell": {"a": 5.298, "b": 5.606, "c": 7.612}, "sites": [["Hf", "4e", 0, 0.25, 0.6239], ["Ta", "4a", 0, 0, 0], ["Mo", "4c", 0.25, 0.25, 0.25]], "relaxed_in": "r²SCAN", "starting_structure": "a calculated one from the Alexandria database"}, "values": {"sites": {"Hf": {"Vzz_1e21_V_per_m2": 3.45, "asymmetry": 0.28, "Vzz_axis": "along b", "isotope": "177Hf", "quadrupole_coupling_size_MHz": 281, "highest_NQR_line_MHz": 59.7}, "Ta": {"Vzz_1e21_V_per_m2": -4.42, "asymmetry": 0.35, "isotope": "181Ta", "quadrupole_coupling_size_MHz": 339, "highest_NQR_line_MHz": 71.7}, "Mo": {"Vzz_1e21_V_per_m2": 5.25, "asymmetry": 0.27, "isotope": "95Mo", "quadrupole_coupling_size_MHz": 2.79, "highest_NQR_line_MHz": 0.827}}}, "ground_state": {"method": "r²SCAN", "program": "dft", "energy_above_hull_meV_per_atom": 13, "magnetic_order": "none"}, "notes_on_the_results": {"notes": ["At Ta and Mo, a coarser mesh of k-points may change the gradient by up to a quarter, or by 0.04 × 10²¹ V/m² where it is small."]}, "run_times": {"this_property": ["r²SCAN single point with electric field gradients (6 atoms, 3,888 k-points): 21 s on 16 vCPUs (AMD EPYC).", "r²SCAN single point with electric field gradients (6 atoms, 12×12×12 k-mesh): 37 s on 4 vCPUs (AMD EPYC).", "Together these used 8.1 vCPU-minutes."]}}